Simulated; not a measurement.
{"material": "amorphous B₅₂Si₄₈ oxide", "nominal_atomic_percent": {"B": 18.98, "O": 63.5, "Si": 17.52}, "how_its_cells_were_made": "The learned potential PET-MAD-S 1.6 cooled 6 melts of about 100 atoms (starting temperature 3700 to 4500 K) at 100 to 120 K/ps, with its pressure corrected to DFT's, to 45% of their starting temperature, and then to 300 K in a few ps. VASP, in r²SCAN+rVV10 without spin, then relaxed each glass's atoms and volume at 0 K. Springs kept the hot anions from pairing. So fast a quench leaves more disorder than a real glass has, and the composition may really crystallise or unmix.", "cell": "Number 5 of 6. One cell's values scatter about the glass's.", "atoms_in_the_cell": {"B": 18, "O": 61, "Si": 17}, "structure": {"method": "A learned potential's quench, last relaxed in r²SCAN+rVV10 by our DFT code.", "cubic_cell_side_angstrom": 10.792, "positions_angstrom": {"B": [[5.19, 3.22, 1.79], [2.75, 6.05, 1.16], [1.43, 1.89, 0.71], [8.69, 7.4, 0.3], [6.48, 3.45, 5.36], [9.18, 6.48, 6.86], [5.94, 10.23, 4.26], [8.19, 9.37, 3.63], [0.84, 8.96, 4.35], [6.42, 4.87, 8.89], [2.99, 5.07, 4.98], [10.77, 8.96, 9.07], [5.26, 8.13, 5.15], [9.77, 4.98, 2.68], [0.39, 5.15, 0.66], [2.16, 2.96, 5.7], [4.96, 0.92, 2.6], [6.79, 8.54, 0.97]], "O": [[9.04, 10.05, 6.03], [1.47, 5.59, 1.34], [7.39, 2.75, 4.61], [2.02, 8.67, 3.73], [9.61, 8.42, 0.53], [0.35, 5.21, 10.07], [4.5, 7.83, 4.05], [5.39, 4.59, 2.04], [9.64, 9.56, 8.57], [9.48, 2.68, 7.85], [3.28, 9.42, 10.79], [5.08, 0.68, 7.47], [9.63, 6.3, 2.99], [5.44, 8.56, 0.94], [5.74, 9.39, 5.32], [7.41, 3.98, 8.63], [6.44, 4.82, 5.36], [3.89, 2.87, 8.43], [3.59, 5.49, 0.23], [3.02, 2.0, 6.19], [4.97, 3.09, 0.42], [9.78, 5.67, 7.79], [7.31, 1.38, 8.76], [10.09, 4.74, 1.37], [0.57, 10.26, 4.67], [5.61, 7.22, 6.08], [9.27, 9.7, 2.83], [5.58, 2.81, 6.18], [7.11, 9.75, 7.84], [7.48, 7.36, 0.94], [0.89, 9.76, 9.66], [5.56, 10.42, 9.81], [8.91, 6.5, 10.12], [4.95, 0.19, 3.76], [9.63, 0.33, 0.57], [0.25, 7.63, 8.96], [8.13, 8.13, 4.18], [1.65, 0.54, 0.8], [2.33, 2.71, 0.05], [6.12, 5.25, 10.17], [7.18, 10.29, 3.69], [5.7, 5.42, 7.88], [8.59, 2.07, 2.26], [0.88, 3.15, 6.17], [9.2, 6.09, 5.56], [0.26, 2.39, 1.2], [2.5, 6.12, 4.29], [9.55, 4.0, 3.61], [3.2, 7.05, 1.95], [0.17, 0.79, 6.87], [9.65, 1.49, 4.64], [8.56, 7.65, 7.2], [7.45, 9.74, 0.96], [2.83, 0.67, 9.26], [8.87, 2.65, 10.45], [3.88, 5.22, 6.02], [4.74, 0.35, 1.39], [5.14, 2.27, 2.74], [2.54, 3.82, 4.7], [10.76, 7.97, 4.7], [1.18, 2.56, 8.64]], "Si": [[8.79, 2.58, 3.8], [8.57, 9.26, 7.39], [9.05, 9.79, 1.23], [10.23, 0.26, 5.53], [0.2, 2.32, 7.4], [5.41, 5.65, 6.32], [2.63, 2.27, 9.29], [9.43, 7.13, 4.35], [2.14, 10.45, 10.32], [8.28, 2.65, 8.94], [3.04, 7.43, 3.51], [5.02, 4.76, 0.42], [4.78, 9.92, 0.34], [9.52, 1.91, 0.94], [4.41, 2.1, 7.04], [6.26, 0.18, 8.47], [10.24, 6.25, 9.23]]}}, "density": {"method": "The volume that VASP's r²SCAN+rVV10 gave after the learned potential's quench.", "known_error": "It was 4% from the measured density (root mean square) in 45 oxide glasses and dense films.", "g_per_cm3": 2.18}, "thermal_conductivity": {"method": "Calculated by the harmonic theory of Allen and Feldman, in r²SCAN+rVV10 without spin, by our plane-wave PAW DFT code. That relaxed the cell's atoms again at its volume, to 0.003 eV/Å, and found its force constants by perturbation theory, at 500 eV and Γ. They were interpolated to 4×4×4 wavevectors, with the long-ranged forces of the Born charges. A mode's diffusivity sums its couplings to the others by the heat flux, and we gave that sum's delta function a Gaussian's standard deviation of 1.9 meV, which is four spacings of the lower half of the modes. The modes have Bose–Einstein statistics, and the structure is frozen at every temperature. Anharmonicity, the long free paths of sound waves, any electrons' heat and a film's interfaces are left out.", "known_error": "It usually reads low, and it failed its check on films. For about 55 bulk oxide glasses at room temperature, it gave a median 0.8 of the measured value, and 0.65 to 1.1 for eight in ten. About a quarter of those were measured as diffusivities, which we multiplied by our own heat capacities. For 19 oxide and nitride films the median was 0.8 too, but that range was 0.5 to 1.6, and it predicted the changes between one laboratory's films no better than assuming none. In–Zn and In–Ga–Zn oxides read 0.45 to 0.75, and no oxide of Hf or Zr could be checked. Other temperatures are nearly unchecked, and the cold values can be much lower still, as Si₃N₄'s was at 100 K.", "at_300_k_w_per_m_k": 0.687, "along_x_y_and_z_at_300_k_w_per_m_k": [0.803, 0.598, 0.66], "by_temperature_w_per_m_k": {"100 K": 0.347, "150 K": 0.469, "200 K": 0.56, "250 K": 0.631, "300 K": 0.687, "400 K": 0.771, "500 K": 0.829, "600 K": 0.87}}, "dielectric_response": {"method": "Perturbation theory in r²SCAN+rVV10 by our DFT code, on a shifted 2×2×2 mesh, with the ions' part from the harmonic modes at Γ. One soft mode can dominate that part in a cell.", "known_error": "These weren't themselves checked against measurements. In 356 oxide cells both constants were a median 2% above those of a method in VASP, whose static constant erred by about 25% against measured oxides. That one was 1.6 to 1.8 times too high for five of nine films with much La or Zr, and only 0.4 to 0.6 of the four highest measured constants, those of Nb₂O₅, SrTa₂O₆, LaLuO₃ and a bismuth borate.", "electronic_dielectric_constant": 2.22, "static_dielectric_constant": 3.74, "mean_born_charges_e": {"B": 2.21, "O": -1.56, "Si": 3.28}}, "run_times": ["r²SCAN+rVV10 relaxation, perturbation theory with a field and Allen–Feldman sums in our DFT code (96 atoms): 310 s on 16 vCPUs (AMD EPYC)."]}